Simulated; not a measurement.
{"formula": "Cu7Ag", "space_group": "Fm-3m", "property": "lattice thermal conductivity", "of": {"temperature_K": 300}, "method": {"name": "the phonons' Boltzmann equation with three-phonon, four-phonon and isotope scattering but none by electrons, and wave-like tunnelling between branches, on forces from r²SCAN", "program": "The DFT code, phono3py 4.13 and FourPhonon 1.3, with our own scripts for the force constants", "known_error": "In our test on six metals, against the lattice's part in published calculations that have the electrons' scattering, three came within 15% and three were about 2 to 4 times too high, and four carbides and nitrides that we checked for their high values were 4 to 9 times too high."}, "notes": ["The conductivity is the ordered model's. Scattering by disorder is left out, so the disordered alloy's may be several times lower, above all where it mixes unlike masses.", "The conductivity is a mean over directions, for the perfect lattice as it is at 0 K, whether or not that survives to this temperature.", "The force constants were fitted to the forces in 62 randomly displaced supercells, without the long-range forces of Born charges, which need a gap.", "In r²SCAN the crystal has no gap, or one of under 0.1 eV. Heat that electrons carry, which is most of a good metal's, is left out, and so is their scattering of phonons. In our test, InAs, InSb and black phosphorus, whose calculated gaps are under 0.1 eV, came within 13% of their measured conductivities. Cu, TiC and θ-TaN came within 15% of the lattice's part in published calculations that have that scattering, but W was 4 times as high. Al was about 2 to 3.5 times as high as published even without it. TiN, HfN, TaC and NbC, which were checked for their high values, were 4 to 9 times as high as published lattice parts.", "The strongest bonds set the cubic forces' share, which says little of a loosely held atom.", "The carriers' medians are weighted by the heat that each mode carries, and that of the free path needn't be the product of the other two. These medians follow whichever modes still carry the heat, so more scattering can raise them.", "Branches are counted from the lowest at each wavevector.", "The phonons' mesh has 1,331 wavevectors, and a listed mode's share of the heat is that of all its equivalent wavevectors together. The modes nearest Γ also stand for the longer waves that the mesh misses, so their shares, and those of the lowest frequencies, depend on the mesh.", "Tunnelling between branches is in the conductivity, and is left out of the shares of the heat and of the medians. Tunnelling isn't calculated again for any figure in grains, with one isotope or without four-phonon scattering.", "The grains' walls are taken to scatter every phonon.", "This cell is nearly made up of copies of a smaller one, whose branches it folds together, so tunnelling's share isn't settled. In our test, on structures that a learned potential relaxed and with its forces, practically pure MgO, Si and AlN in cells of 16 to 64 atoms got 11 to 25% less conductivity than in their own cells, and up to 22% of it counted as tunnelling, against under 1%.", "The heat capacity and the diffusivity too are the vibrations' alone.", "The supercells' electrons are smeared by 0.2 eV, which weakens any anomaly that comes from the Fermi surface.", "Wavevectors q are in the reciprocal axes of the conventional cell."], "values": {"conductivity_W_per_m_K": 4.6, "isotopically_pure_conductivity_W_per_m_K": 4.7, "conductivity_in_100_nm_grains_W_per_m_K": 4.0, "lattice_thermal_diffusivity_mm2_per_s": 1.4, "isochoric_heat_capacity_MJ_per_m3_K": 3.22, "heat_carriers": {"median_free_path_nm": 6.0, "median_speed_km_per_s": 2.2, "median_lifetime_ps": 2.7, "percent_of_heat_capacity_that_carries_half_the_heat": 4.5}, "frequency_below_which_heat_is_carried_cm-1": {"50%": 88, "90%": 160}, "percent_of_heat_by_frequency_cm-1": {"0 to 20": 3, "20 to 40": 19, "40 to 60": 9, "60 to 80": 13, "80 to 100": 15, "100 to 120": 13, "120 to 140": 11, "140 to 160": 8, "160 to 180": 5, "180 to 200": 2, "over 200": 3}, "percent_of_heat_by_branch": {"1": 20, "2": 16, "3": 21, "4": 6, "5": 2, "6": 4, "7 to 24": 31}, "modes_that_carry_the_most_heat": [{"branch": 3, "at": "q = (1/11, 1/11, 1/11)", "equivalent_wavevectors": 8, "frequency_cm-1": 37, "speed_km_per_s": 5.0, "lifetime_ps": 19, "percent_of_heat": 5.2}, {"branch": 3, "at": "q = (2/11, 0, 0)", "equivalent_wavevectors": 6, "frequency_cm-1": 37, "speed_km_per_s": 4.4, "lifetime_ps": 27, "percent_of_heat": 4.0}, {"branch": 3, "at": "q = (3/11, 1/11, 1/11)", "equivalent_wavevectors": 24, "frequency_cm-1": 65, "speed_km_per_s": 4.6, "lifetime_ps": 4.8, "percent_of_heat": 2.4}, {"branch": 1, "at": "q = (3/11, 1/11, 1/11)", "equivalent_wavevectors": 24, "frequency_cm-1": 33, "speed_km_per_s": 2.7, "lifetime_ps": 11, "percent_of_heat": 1.9}, {"branch": 3, "at": "q = (2/11, 2/11, 0)", "equivalent_wavevectors": 12, "frequency_cm-1": 57, "speed_km_per_s": 4.7, "lifetime_ps": 6.4, "percent_of_heat": 1.8}, {"branch": 2, "at": "q = (1/11, 1/11, 1/11)", "equivalent_wavevectors": 8, "frequency_cm-1": 16, "speed_km_per_s": 2.2, "lifetime_ps": 33, "percent_of_heat": 1.7}, {"branch": 1, "at": "q = (1/11, 1/11, 1/11)", "equivalent_wavevectors": 8, "frequency_cm-1": 16, "speed_km_per_s": 2.2, "lifetime_ps": 33, "percent_of_heat": 1.7}, {"branch": 3, "at": "q = (4/11, 2/11, 0)", "equivalent_wavevectors": 24, "frequency_cm-1": 86, "speed_km_per_s": 4.2, "lifetime_ps": 3.6, "percent_of_heat": 1.3}], "heat_capacity_weighted_anharmonic_linewidth_percent_of_frequency": 2.4, "cubic_forces_at_classical_thermal_displacements_percent_of_harmonic": 18, "four_phonon_percent_of_heat_carrying_phonons_scattering": 14, "tunnelling_percent_of_conductivity": null}, "structure": {"cell": {"a": 7.315}, "sites": [["Cu", "4a", 0, 0, 0], ["Cu", "24d", 0, 0.25, 0.25], ["Ag", "4b", 0.5, 0.5, 0.5]], "relaxed_in": "r²SCAN", "starting_structure": "an ordered model of a disordered alloy, made by putting other elements into a structure from the Materials Project or the Crystallography Open Database and relaxing it with the learned potential PET-OMat"}, "ground_state": {"method": "r²SCAN", "program": "dft", "energy_above_hull_meV_per_atom": 71, "magnetic_order": "none"}, "notes_on_the_results": {"notes": ["The conductivity would be 18% higher without four-phonon scattering, and 1% lower in the relaxation-time approximation.", "Our own correction for the longest sound waves, which phono3py's mesh samples poorly, gives 7% of the conductivity.", "A separate calculation of its harmonic spectrum, by frozen waves, found no imaginary mode at its own wavevectors.", "The remaining notes are on the crystal's structure and ground state.", "Another structure of this formula, one from OQMD in space group Pmmm, lies 20 meV per atom below the crystal."]}, "run_times": {"this_property": ["Drawing of randomly displaced supercells: 1 s on 4 vCPUs (AMD EPYC).", "r²SCAN single point, 66 runs: from 18 s (32 atoms, 45 k-points) to 69 s (40 atoms, 80 k-points) on 16 vCPUs, summing to 35 min.", "phono3py and FourPhonon, phonon Boltzmann transport with three-phonon scattering and randomly sampled four-phonon processes, after a fit of force constants to given forces (8 atoms, 1,331 three-phonon q-points): 71 s on 16 vCPUs (Intel Xeon).", "Together these used 9.7 vCPU-hours."]}}